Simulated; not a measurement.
{"formula": "RbOH", "space_group": "P2_1/m", "property": "effective masses", "method": {"name": "r²SCAN without spin–orbit coupling or phonons, as the bare bands' conductivity masses, averaged over each edge's carriers at 300 K", "program": "The DFT code and BoltzTraP2 26.3.1", "known_error": "In our tests against HSE06 with spin–orbit coupling, r²SCAN's mean masses were 8% off for the electrons of 12 semiconductors and 13% off for the holes of nine, which were mostly too light."}, "notes": ["A carrier's mass is the harmonic mean over directions.", "The distance to the next band is the least at one k-point, among the states within 0.1 eV of the edge.", "Coordinates of k are in the reciprocal axes of the conventional cell.", "The remaining notes are on the crystal's structure and ground state.", "A real form can lie above another if it is made at high pressure or temperature. DFT can also misrank two forms, as r²SCAN puts rutile above anatase, and hcp Co above bcc.", "The gap in r²SCAN is typically 20 to 30% too narrow, by our tests."], "caution": "The crystal's structure or ground state is in some doubt; see the notes after the results.", "values": {"electron_mass_mₑ": 0.45, "electron_masses_by_direction_mₑ": {"at 11° from c": 0.43, "along b": 0.45, "at 11° from the normal to the bc plane": 0.47}, "electron_density_of_states_mass_mₑ": 0.44, "effective_density_of_conduction_states_at_300_K_per_cm3": 7.4e+18, "conduction_bottom_at": "Γ", "distance_to_the_next_conduction_band_eV": 1.8, "hole_mass_mₑ": 2.7, "hole_masses_by_direction_mₑ": {"along b": 1.3, "at 4° from a": 3.4, "at 4° from the normal to the ab plane": 18}, "hole_density_of_states_mass_mₑ": 3.6, "effective_density_of_valence_states_at_300_K_per_cm3": 1.7e+20, "valence_top_at": "zone-boundary point k = (0, 0, 0.5)", "distance_to_the_next_valence_band_eV": 0.06}, "structure": {"cell": {"a": 4.157, "b": 4.181, "c": 5.968, "beta": 103.64}, "sites": [["Rb", "2e", 0.1746, 0.25, 0.2877], ["O", "2e", 0.323, 0.25, 0.7678], ["H", "2e", 0.4761, 0.25, 0.9165]], "relaxed_in": "r²SCAN", "starting_structure": "a calculated one from the Materials Project"}, "ground_state": {"method": "r²SCAN", "program": "dft", "energy_above_hull_meV_per_atom": 16, "magnetic_order": "none"}, "notes_on_the_results": {"notes": ["The remaining notes are on the crystal's structure and ground state.", "The crystal lies 16 meV per atom above another structure of this formula, one from the Materials Project in space group Cmc2_1."]}, "run_times": {"this_property": ["r²SCAN single point with band energies, 5 runs (6 atoms, 90 k-points): from 8 s (bands at 144 k-points) to 11 s (bands at 293 k-points) on 4 vCPUs (AMD EPYC), summing to 45 s.", "BoltzTraP2, band interpolation and Boltzmann transport (6 atoms, 5 bands, 660 irreducible k-points): 15 s on 4 vCPUs (AMD EPYC).", "Together these used 4.0 vCPU-minutes."]}}